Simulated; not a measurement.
{"formula": "Be3Al2Si6O18", "space_group": "P6/mcc", "property": "the elastic constants, and the bulk, shear and Young's moduli, in HSE06+D3", "method": {"name": "small strains in HSE06, starting from the crystal as relaxed in HSE06+D3", "program": "dft", "run_in": "HSE06+D3", "as_run": ["The DFT code strained the relaxed crystal in HSE06+D3. Its stresses are corrected for a coarse k-mesh by runs of r²SCAN+rVV10."], "in_general": "The crystal is relaxed in HSE06, with D3 dispersion if its ground state is in HSE06+D3 or has layers, chains or molecules, and strained slightly along each independent direction, in its magnetic order. Each cell's atoms are relaxed on a coarse k-mesh, and r²SCAN's change of stress on a fine one corrects for that, except in magnetic, correlated or nearly gapless insulators. The moduli are Hill's means at 0 K. The DFT code relaxes the crystal and each strained cell's atoms, and gives the stresses. Our own scripts combine them and fit the constants."}, "notes": ["The DFT code strained the relaxed crystal in HSE06+D3. Its stresses are corrected for a coarse k-mesh by runs of r²SCAN+rVV10."], "structure": {"cell": {"a": 9.182, "c": 9.157}, "sites": [["Be", "6f", 0.5, 0, 0.25], ["Al", "4c", "1/3", "2/3", 0.25], ["Si", "12l", 0.1156, 0.3879, 0], ["O", "12l", 0.0737, 0.7639, 0], ["O", "24m", 0.1452, 0.4991, 0.1456]], "relaxed_in": "HSE06+D3", "starting_structure": "a measured one from the Crystallography Open Database"}, "values": {"bulk_modulus_in_HSE06+D3_in_GPa": 191, "shear_modulus_in_HSE06+D3_in_GPa": 79, "Young's_modulus_in_HSE06+D3_in_GPa": 208}, "notes_on_the_results": {"notes": ["Elastic constants in GPa (atoms relaxed under strains of about 1%, x along a and y in the plane of a and b): C₁₁ = 318, C₁₂ = 137, C₁₃ = 128, C₃₃ = 293, C₄₄ = 65.3.", "A polycrystal, by Hill's mean: bulk modulus 191 GPa, shear modulus 79.0 GPa, Young's modulus 208 GPa, Poisson's ratio 0.32.", "Held at the hybrid's lattice and not its own, and with its atoms relaxed, r²SCAN+rVV10 gives a bulk modulus of 194 GPa and a shear modulus of 78.4 GPa."]}, "run_times": {"this_calculation": ["r²SCAN+rVV10 relaxation in a fixed cell for the elastic constants, 5 runs (58 atoms, 4×4×4 k-mesh): from 63 s (5 steps) to 2.5 min (7 steps) on 16 vCPUs (AMD EPYC), summing to 8.5 min.", "HSE06+D3 relaxation in a fixed cell for the elastic constants, 2 runs (58 atoms, 2×2×2 k-mesh, 2 steps): 1.9 to 4.4 min each on 16 vCPUs.", "HSE06+D3 relaxation in a fixed cell for the elastic constants, 2 runs (58 atoms, 2×2×2 k-mesh, 3 steps): 3.3 to 4.4 min each on 32 vCPUs.", "r²SCAN+rVV10 single point for the elastic constants, 2 runs (58 atoms, 2×2×2 k-mesh): 21 to 31 s each on 4 vCPUs.", "r²SCAN+rVV10 single point for the elastic constants, 6 runs (58 atoms): from 9 s (2×2×2 k-mesh) to 24 s (4×4×4 k-mesh) on 16 vCPUs, summing to 89 s.", "Together these used 8.5 vCPU-hours."]}}